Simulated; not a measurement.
{"what": "Modifying a surface, as before an etch: O replaced by 2 Br, on bare anatase TiO₂(101)", "coverage": "3 exchanges in the cell, which is 2.6 per nm², or 1/2 for each (1×1) cell of the unreconstructed face", "series": "The coverage changes, through 1, 2, 3, 4 and 6 in the cell.", "method": "Plane-wave PAW DFT in our DFT code, with a smooth cutoff centred on 570 eV, a Γ-centred 2×2 mesh, a dipole correction, and Gaussian smearing of 0.02 eV, extrapolated to zero. Slabs and gases were relaxed in r²SCAN+rVV10. RPBE, rev-vdW-DF2 and HSE06 are single points on the r²SCAN+rVV10 structures and lattice, and of those only rev-vdW-DF2 has dispersion. The cell keeps the untreated lattice, so a modified layer can be strained. Energies have no zero-point, thermal or spin–orbit terms, and none is a barrier. Each slab's energy had a search for lower electronic states, spin-polarised ones included (a lighter one in HSE06). Each gas is the lowest of a few shapes, in each functional's own lowest spin, which needn't be the measured ground state.", "starting_surface": "Ti₄₈O₉₆, over 116.0 Å². The slab was cut from the bulk crystal, with 4 corrugated layers, of which the lowest is held. Its back is bare and relaxed.", "search": "Basin hopping with short anneals, on the learned potentials PET-MAD-XS and PET-MAD-S (1.6), which have no spin, tried 8,407 structures, with the added atoms on the surface, in its bonds and beneath it. The lowest structures with other added elements were also tried here, first on a learned potential. The surface's own atoms could move, but none was added or lost beyond the exchange, which fixes only the net composition. A structure didn't count if a molecule had come off, if two like added atoms had bonded, if one lay among the held atoms, or if it stood over 6 Å above the starting top. DFT calculated 16 of them and relaxed 5, with PET-MAD-S choosing the optimiser's steps. The lowest in this cell needn't be the real surface's form, nor one that it can reach.", "known_errors": "This surface's values haven't been checked against measurements. On elemental metals, r²SCAN+rVV10 overbound 14 measured adatoms by a mean 12% of their bonds (0.41 eV), and RPBE erred by 5%. Against nine measured enthalpies of reactions among main-group gases, the bare electronic energies were off by a mean 2% (0.16 eV) in r²SCAN+rVV10, 8% in RPBE, 5% in rev-vdW-DF2 and 2% in HSE06. Against four of tungsten's fluorides, which also lack spin–orbit coupling, r²SCAN+rVV10 overbound by a mean 7% (0.9 eV). Removal energies haven't been checked against measurements, and aren't etch rates. They can jump by several eV between coverages, with how well the hole heals. Of about 1,600 whose remaining atoms another calculation also reached, a fifth were over 10% lower with the rest in its lowest known form. RPBE's removal energies can be far below the others'. In one test each on Si, TiN and HfO₂, relaxing the slabs in RPBE at its own volume raised them by 1, 5 and 19% (up to 0.65 eV), which closed under a fifth of that difference. A second search, twice as hard and from another seed, ended over 0.05 eV a cell above or below the first in 3 of 78 plain overlayers, and in 33 of 76 rebuilt layers. Those 33 differed by a median 3% of the mean reaction energy (0.04 eV), and four by over 10%. On the same structures and one k-point, VASP differed from our DFT code by a mean 0.7% in both 173 reaction energies (0.01 eV) and 100 removal energies (0.03 eV).", "lowest_structure_in_r²SCAN+rVV10": "The added atoms lie on the surface, and break none of its back bonds.", "reaction_energies_eV (negative is downhill)": [{"reaction": "O(surface) + 2 HBr(g) → 2 Br(surface) + H₂O(g)", "mean_from_the_starting_surface": {"r²SCAN+rVV10": -1.13, "RPBE": -0.29, "rev-vdW-DF2": -0.95, "HSE06": -0.7}, "methods_on_its_sign": "they agree", "mean_from_2_to_3_in_the_cell": {"r²SCAN+rVV10": -1.18, "RPBE": -0.23, "rev-vdW-DF2": -1.03, "HSE06": -0.67}}, {"reaction": "O(surface) + Br₂(g) → 2 Br(surface) + 1/2 O₂(g)", "mean_from_the_starting_surface": {"r²SCAN+rVV10": 0.31, "RPBE": 1.12, "rev-vdW-DF2": 0.59, "HSE06": 0.83}, "methods_on_its_sign": "they agree"}], "taking_off_an_atom": {"about": "The energy to take one atom of the surface into the gas, alone or with ligands from within 5 Å. PET-MAD-S ranked up to 12 unlike atoms that have enough within that reach, mostly with only their own and the nearest others, and DFT relaxed what the easiest of those left behind. That had no further search, so each value is an upper bound on its reaction's energy in this cell. A lone atom was taken from a modified site. Bonds and moves are net changes, since a like atom can drop into the hole. Only these products were tried.", "from_this_surface": [{"leaves_as": "TiBr₄(g)", "its_unpaired_electrons_in_r²SCAN+rVV10": 0, "energy_eV": {"r²SCAN+rVV10": 6.21, "RPBE": 2.36, "rev-vdW-DF2": 5.35, "HSE06": 4.59}, "methods_on_the_sign": "they agree", "bonds_cut": {"Ti–O": 5, "Ti–Br": 5}, "its_ligands": "It had 1 of its 4 ligands, and took 3 from other atoms.", "atoms_tried": 2, "largest_move_of_the_rest_Å": 0.58}]}, "the_modified_layer": {"about": "All in r²SCAN+rVV10, as means over each group. For the surface's own atoms, two numbers are the values before and after the modification. Bonds are judged by distance. A back bond joins two of the starting surface's atoms, other than H and terminal groups, and counts as broken once it's 25% longer or another atom has gone into it. ICOHP (more negative for a stronger covalent bond, and not a bond energy) and the bond order ICOBI come from our DFT code's own, still provisional projection, and compare only between bonds of the same elements. Bader's charges are left out where their basins are in doubt. Löwdin's depend on the projection, and show only trends.", "added_atoms": [{"atoms": "3 Br, bonded to 1 Ti", "height_over_those_Å": 2.26, "Bader_charge_e": -0.46, "Löwdin_charge_e": -0.23, "Br–Ti": {"length_Å": 2.373, "ICOHP_eV": -4.36, "ICOBI": 1.06}}, {"atoms": "3 Br, bonded to 2 Ti", "height_over_those_Å": 2.1, "Bader_charge_e": -0.5, "Löwdin_charge_e": -0.19, "Br–Ti": {"length_Å": 2.634, "range_Å": [2.42, 2.85], "ICOHP_eV": -2.63, "ICOBI": 0.56}}], "lowest_and_highest_added_atom_over_the_starting_top_Å": [0.81, 1.88], "mean_distance_to_the_nearest_like_added_atom_Å": {"Br": 3.57}, "the_surface's_atoms": [{"atoms": "9 Ti, bonded to 1 Br of the added atoms", "rise_Å": 0.07, "Bader_charge_e": [2.31, 2.27], "change_of_Löwdin_charge_e": -0.08, "back_bonds_an_atom": {"before": 5.3, "kept": 4.7, "lost_in_the_exchange": 0.7}, "kept_back_bonds": {"to": "O", "length_Å": [1.95, 1.945], "ICOHP_eV": [-4.33, -4.38], "ICOBI": [0.656, 0.662]}}], "broken_back_bonds_in_the_cell": 0}, "levels_eV": {"about": "The edges are the highest filled and lowest empty levels on the mesh, from the vacuum over the top face. The whole slab's are often states of its untreated back, so the upper half's take only levels with a third or more of their weight above about the starting slab's middle, and can jump by 1 eV or more as a level crosses that share. They are a thin slab's, which may be surface states, and aren't the bulk's ionisation energy or electron affinity.", "edges": {"r²SCAN+rVV10": {"before": {"whole_slab": [-7.74, -5.0], "upper_half": [-7.74, -5.0]}, "after": {"whole_slab": [-7.33, -5.82], "upper_half": [-7.33, -5.82]}}, "HSE06": {"before": {"whole_slab": [-8.47, -4.59], "upper_half": [-8.47, -4.59]}, "after": {"whole_slab": [-7.72, -5.49], "upper_half": [-7.72, -5.49]}}}, "rise_of_the_vacuum_level_over_the_held_atoms'_potential": {"r²SCAN+rVV10": 0.88, "RPBE": 0.82, "rev-vdW-DF2": 0.69, "HSE06": 0.97}}, "other_structures": {"others_that_r²SCAN+rVV10_relaxed_to_within_0.01_to_0.2_eV_a_cell": 1}, "structure": {"about": "Relaxed in r²SCAN+rVV10, in Cartesian Å, and without its 102 deepest atoms.", "cell": [[11.325, 0.0, 0.0], [0.0, 10.247, 0.0], [0.0, 0.0, 32.0]], "added": ["Br 5.66 0.29 16.69", "Br 9.44 0.29 16.69", "Br 1.89 0.29 16.69", "Br 7.55 7.71 15.61", "Br 11.32 7.71 15.61", "Br 3.77 7.71 15.61"], "others": ["O 1.89 2.78 14.87", "O 5.66 2.78 14.87", "O 9.44 2.78 14.87", "Ti 1.89 1.02 14.43", "Ti 5.66 1.02 14.43", "Ti 9.44 1.02 14.43", "O 11.32 0.63 14.07", "O 7.55 0.63 14.07", "O 3.77 0.63 14.07", "O 9.44 5.68 14.00", "O 1.89 5.68 14.00", "O 5.66 5.68 14.00", "Ti 3.77 6.06 13.84", "Ti 7.55 6.06 13.84", "Ti 11.32 6.06 13.84", "O 9.44 9.37 13.45", "O 1.89 9.37 13.45", "O 5.66 9.37 13.45", "Ti 1.89 3.75 13.36", "Ti 5.66 3.75 13.36", "Ti 9.44 3.75 13.36", "O 11.32 4.21 13.36", "O 3.77 4.21 13.36", "O 7.55 4.21 13.36", "Ti 3.77 9.19 13.17", "Ti 7.54 9.19 13.17", "Ti 11.32 9.19 13.17", "O 3.77 7.26 12.52", "O 7.55 7.26 12.52", "O 11.32 7.26 12.52", "O 1.89 2.02 12.50", "O 5.66 2.02 12.50", "O 9.44 2.02 12.50", "O 1.89 4.26 11.36", "O 5.66 4.26 11.36", "O 9.44 4.26 11.36", "O 3.77 9.45 11.34", "O 7.55 9.45 11.34", "O 11.32 9.45 11.34"]}, "run_times": ["r²SCAN+rVV10 relaxation of the starting surface in our DFT code, with other functionals' single points (144 atoms): 764 s on 16 vCPUs (AMD EPYC).", "r²SCAN+rVV10 relaxations of a gas in our DFT code, with other functionals' single points, 5 runs (2 to 5 atoms): 143 to 800 s each on 8 vCPUs (AMD EPYC).", "relaxations with the treatment undone, on the learned potential PET-MAD-S (1.6): 169 s on 16 vCPUs (AMD EPYC).", "HSE06 single points in our DFT code, from r²SCAN+rVV10's states (144 atoms): 64 s on one H100.", "basin hopping on the learned potentials PET-MAD-XS and PET-MAD-S (1.6), 2 runs (147 atoms): 2,890 to 5,401 s each on 16 vCPUs (AMD EPYC, Intel Xeon).", "r²SCAN+rVV10 relaxations of a coverage's candidates in our DFT code, with other functionals' single points (147 atoms): 2,058 s on 16 vCPUs (AMD EPYC).", "relaxations with a learned potential, and not DFT (147 atoms): 1 s on one shared H100.", "r²SCAN+rVV10 relaxations of the surfaces that products leave behind, in our DFT code, with other functionals' single points (142 atoms): 2,259 s on 16 vCPUs (Intel Xeon).", "HSE06 single points in our DFT code, from r²SCAN+rVV10's states (147 atoms): 2,251 s on 32 vCPUs (AMD EPYC)."]}